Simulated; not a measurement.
{"formula": "Sr2ZnAs2", "space_group": "P-6m2", "property": "band gap", "method": {"name": "HSE06, without phonons or spin–orbit coupling", "program": "dft", "known_error": "In our tests HSE06 closed several narrow gaps, of up to 0.3 eV, and an optical one of 0.75 eV. A zero can also be false where the real crystal has a lower symmetry."}, "caution": "The crystal's structure or ground state is in some doubt; see the notes after the results.", "values": {"band_gap_eV": 0.0}, "structure": {"cell": {"a": 4.323, "c": 8.402}, "sites": [["Sr", "2g", 0, 0, 0.2936], ["Zn", "1c", "1/3", "2/3", 0], ["As", "1d", "1/3", "2/3", 0.5], ["As", "1e", "2/3", "1/3", 0]], "relaxed_in": "r²SCAN+rVV10", "starting_structure": "a calculated one from the Materials Project"}, "ground_state": {"method": "r²SCAN+rVV10", "program": "dft", "energy_above_hull_meV_per_atom": 160, "band_gap_eV": 0.0, "magnetic_order": "none"}, "notes_on_the_results": {"notes": ["The valence and conduction bands overlap, by at least 0.06 eV.", "The remaining notes are on the crystal's structure and ground state.", "The crystal lies 160 meV per atom above another structure of this formula, one built by analogy with a form of Ba₂ZnAs₂, in space group Ibam.", "The ground state's bands, in r²SCAN+rVV10, touch or overlap only slightly, and that functional can close a real gap."]}, "run_times": {"this_property": ["HSE06 single point with band energies (5 atoms, 196 k-points, bands at 7 k-points): 36 s on 16 vCPUs (Intel Xeon)."]}}